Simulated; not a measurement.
{"material": "amorphous Si₈₃Ca₁₇ oxide", "family": "silicate glasses and oxynitrides", "design": {"base": "Si", "second": "Ca", "second_percent": 17, "third": null, "third_percent": 0, "fourth": null, "fourth_percent": 0, "nitrogen": 0}, "nominal_atomic_percent": {"Ca": 6.01, "O": 64.66, "Si": 29.33}, "method": "One cell of this glass, which learned potentials quenched from the melt and DFT then relaxed. One cell's values scatter about the glass's. Springs kept the hot anions from pairing. So fast a quench leaves more disorder than a real glass has, and the composition may really crystallise or unmix. VASP then calculated the cells in r²SCAN+rVV10 at one k-point, without spin. A cell counts as relaxed if no force is over 0.15 eV/Å. A learned potential proposes how the ions follow a strain or a field, and directions in which it slides are pinned. That can leave one cell's modulus a fifth too high. The moduli are Voigt's averages, an upper bound. Neighbours are counted within 1.32 times the cation's usual distance to its three nearest anions, and their means are over the cations. The mean bond length averages each kind of bond's median. The formation energy is from the elements' crystals and molecules, whose runs had their own cutoff and k-meshes, with no correction. The electrons' responses are plain r²SCAN's. The spectrum is of independent electrons on a finer mesh, with the empty bands raised by HSE06's shift. Tauc's line is fitted where α is 30,000 to 200,000 per cm, and no gap is given where it ends well below the cells' lowest transitions. The index is at 633 nm, from ε∞ in a finite field, with that spectrum's dispersion.", "check_against_measurements": {"summary": "Against measurements on dense films and bulk glasses of oxides and oxynitrides, this method's mean error, and its root-mean-square error in a change, were: density 1% low and 5% (45 cases); Young's modulus 18% low and 21% (29 cases); index 1% high and 3% (34 cases); dielectric constant κ 3% low and 37% (76 cases); Tauc gap 13% low and 23% (31 cases, and 1 with no value). Over amorphous materials of all sorts, they were 1% high and 2% for 50 bond lengths, and 1% high and 13% for 53 coordination numbers. No formation energy or thermal conductivity was compared.", "properties": {"density": {"bar": "met", "least_change_taken_as_resolved": "12%"}, "Young's modulus": {"bar": "missed, with an error in a change of 21% (23% among films), against a bar of 11% and 64% for predicting no change", "least_change_taken_as_resolved": "26%"}, "refractive index": {"bar": "missed, with an error in a change of 4.1% among films, against a bar of 3.5% and 19% for predicting no change", "least_change_taken_as_resolved": "7%"}, "dielectric constant κ": {"bar": "missed, with an error in a change of 37% (45% among films), against a bar of 15% and 90% for predicting no change", "least_change_taken_as_resolved": "57%"}, "Tauc gap": {"bar": "missed, with an error in a change of 23%, against a bar of 9% and 39% for predicting no change", "least_change_taken_as_resolved": "26%"}, "mean bond length": {"bar": "missed, with an error in a change of 2.7% among films, against a bar of 2% and 22% for predicting no change", "least_change_taken_as_resolved": "4%"}, "mean coordination number": {"bar": "missed, with an error in a change of 13% (15% among films), against a bar of 10% and 69% for predicting no change", "least_change_taken_as_resolved": "17%"}}}, "atoms_in_the_cell": {"Ca": 6, "O": 64, "Si": 29}, "density_g_per_cm3": 2.52, "youngs_modulus_gpa": 65.327, "mean_coordination": 4.286, "mean_bond_length_angstrom": 1.82, "formation_energy_ev_per_atom": -3.013, "static_dielectric_constant": 5.685, "refractive_index": 1.546, "tauc_gap_ev": 6.629, "bulk_modulus_gpa": 36.223, "shear_modulus_gpa": 27.233, "electronic_dielectric_constant": 2.358, "hse06_gap_between_levels_at_gamma_ev": 5.214, "failures": [], "structure_from_the_learned_potential": {"cubic_cell_side_angstrom": 11.148, "positions_angstrom": {"Ca": [[6.697, 8.07, 3.693], [1.75, 5.685, 5.564], [3.942, 3.708, 7.47], [6.413, 4.173, 4.216], [9.353, 5.545, 2.604], [5.043, 4.841, 0.431]], "O": [[4.594, 7.742, 6.461], [10.372, 9.196, 8.022], [7.065, 10.616, 1.595], [10.228, 8.058, 10.56], [0.358, 8.46, 2.402], [5.437, 1.033, 3.024], [2.063, 3.714, 4.05], [3.609, 9.697, 10.303], [6.874, 2.711, 8.42], [0.929, 0.243, 9.403], [0.011, 10.837, 3.209], [2.262, 7.227, 3.702], [3.858, 10.82, 1.488], [6.894, 5.194, 9.622], [4.823, 6.518, 10.107], [7.417, 2.959, 10.922], [7.028, 0.658, 6.735], [1.437, 1.129, 4.718], [2.788, 4.533, 1.524], [0.245, 2.491, 2.661], [10.944, 3.094, 5.193], [0.689, 6.081, 1.644], [8.542, 2.684, 6.338], [0.922, 7.404, 8.771], [8.699, 7.496, 1.746], [1.124, 10.495, 0.78], [9.535, 6.675, 8.481], [8.724, 4.341, 4.334], [9.454, 3.524, 1.301], [2.466, 5.496, 7.738], [11.047, 6.302, 4.073], [2.363, 1.623, 11.005], [5.465, 5.541, 7.535], [4.798, 1.925, 0.575], [4.675, 8.543, 3.645], [4.038, 3.515, 9.826], [4.136, 0.934, 9.227], [2.398, 9.879, 3.882], [7.157, 4.531, 1.883], [7.444, 10.973, 4.148], [4.891, 9.912, 7.944], [6.326, 6.321, 5.033], [0.26, 4.885, 8.922], [0.606, 3.853, 0.349], [1.937, 2.205, 7.665], [10.895, 1.452, 0.279], [4.706, 4.017, 2.915], [9.741, 9.881, 1.181], [5.439, 8.81, 0.811], [3.044, 2.001, 2.53], [3.923, 5.241, 5.504], [6.056, 10.689, 10.228], [10.826, 0.597, 7.252], [6.446, 7.762, 8.328], [0.524, 9.921, 5.701], [7.746, 1.895, 2.304], [9.08, 10.257, 5.991], [9.962, 4.872, 6.692], [2.974, 8.439, 1.612], [7.848, 8.939, 10.845], [6.666, 9.301, 6.053], [2.09, 5.8, 10.496], [9.073, 3.995, 9.055], [5.833, 2.936, 6.044]], "Si": [[0.785, 7.028, 2.986], [1.54, 5.11, 0.673], [6.958, 0.561, 2.771], [7.036, 2.297, 6.845], [0.032, 9.932, 1.869], [5.66, 8.68, 7.228], [10.531, 7.871, 8.977], [7.546, 3.716, 9.485], [10.882, 2.794, 1.166], [0.878, 2.548, 4.148], [4.269, 1.151, 1.914], [6.627, 9.777, 0.275], [5.062, 6.209, 6.04], [3.209, 3.611, 2.836], [3.166, 8.556, 3.268], [4.668, 10.566, 9.392], [1.549, 5.891, 8.956], [7.535, 10.656, 5.758], [9.137, 8.48, 0.567], [3.832, 2.059, 10.381], [1.09, 0.647, 10.974], [10.474, 10.209, 6.771], [9.955, 5.109, 8.289], [0.936, 1.126, 8.068], [3.914, 9.387, 0.725], [7.841, 3.213, 1.326], [9.496, 3.767, 5.584], [1.122, 10.712, 4.391], [5.853, 6.321, 8.944]]}}, "structure_relaxed_by_dft": {"cubic_cell_side_angstrom": 11.105, "positions_angstrom": {"Ca": [[6.755, 7.98, 3.668], [1.742, 5.669, 5.577], [3.912, 3.672, 7.44], [6.419, 4.123, 4.2], [9.323, 5.552, 2.603], [5.01, 4.885, 0.436]], "O": [[4.555, 7.691, 6.401], [10.315, 9.19, 8.018], [7.043, 10.649, 1.526], [10.197, 8.019, 10.557], [0.375, 8.412, 2.37], [5.373, 0.985, 3.027], [2.064, 3.696, 4.064], [3.577, 9.668, 10.221], [6.838, 2.683, 8.405], [0.907, 0.284, 9.326], [0.068, 10.78, 3.206], [2.27, 7.153, 3.679], [3.79, 10.757, 1.475], [6.828, 5.175, 9.606], [4.765, 6.538, 10.06], [7.384, 2.952, 10.904], [7.029, 0.627, 6.716], [1.496, 1.097, 4.721], [2.785, 4.569, 1.57], [0.258, 2.454, 2.67], [10.909, 3.028, 5.197], [0.62, 6.002, 1.701], [8.511, 2.676, 6.333], [0.922, 7.407, 8.742], [8.615, 7.512, 1.781], [1.124, 10.43, 0.739], [9.493, 6.665, 8.454], [8.721, 4.318, 4.316], [9.427, 3.511, 1.321], [2.479, 5.492, 7.739], [10.971, 6.341, 4.124], [2.35, 1.615, 10.956], [5.437, 5.508, 7.503], [4.786, 1.877, 0.557], [4.714, 8.423, 3.589], [4.017, 3.531, 9.806], [4.096, 0.957, 9.144], [2.444, 9.786, 3.886], [7.157, 4.585, 1.877], [7.421, 10.928, 4.109], [4.84, 9.884, 7.849], [6.322, 6.257, 5.014], [0.264, 4.894, 8.928], [0.637, 3.811, 0.358], [1.866, 2.295, 7.615], [10.835, 1.429, 0.284], [4.726, 3.959, 2.893], [9.698, 9.867, 1.203], [5.425, 8.804, 0.768], [3.008, 2.003, 2.501], [3.898, 5.188, 5.47], [6.028, 10.662, 10.115], [10.759, 0.616, 7.177], [6.405, 7.739, 8.276], [0.554, 9.855, 5.699], [7.663, 1.952, 2.355], [9.059, 10.174, 5.922], [9.96, 4.846, 6.677], [2.976, 8.361, 1.58], [7.831, 8.931, 10.776], [6.64, 9.24, 5.994], [2.065, 5.828, 10.506], [9.025, 3.996, 9.03], [5.806, 2.899, 6.021]], "Si": [[0.77, 6.999, 3.007], [1.524, 5.095, 0.706], [6.908, 0.573, 2.754], [7.008, 2.266, 6.831], [0.051, 9.892, 1.857], [5.619, 8.639, 7.161], [10.486, 7.861, 8.964], [7.499, 3.704, 9.463], [10.85, 2.769, 1.179], [0.902, 2.507, 4.154], [4.223, 1.127, 1.899], [6.603, 9.776, 0.227], [5.042, 6.158, 6.001], [3.211, 3.603, 2.848], [3.197, 8.467, 3.236], [4.626, 10.54, 9.3], [1.559, 5.901, 8.952], [7.516, 10.592, 5.714], [9.09, 8.471, 0.584], [3.812, 2.059, 10.333], [1.076, 0.641, 10.909], [10.436, 10.163, 6.736], [9.924, 5.102, 8.272], [0.888, 1.185, 8.005], [3.884, 9.338, 0.687], [7.808, 3.237, 1.344], [9.481, 3.739, 5.574], [1.177, 10.636, 4.392], [5.802, 6.307, 8.906]]}}, "run_times": ["melt and quench on the learned potential PET-MAD-S 1.6 (with VASP's single points, to correct its pressure), 6 runs (99 atoms): 3,987 to 6,959 s each on 4 vCPUs (AMD EPYC, Intel Xeon).", "r²SCAN+rVV10 relaxation in VASP, 6 runs (99 atoms): 651 to 2,117 s each on 16 vCPUs (AMD EPYC).", "r²SCAN response to a field in VASP, 4 runs (99 atoms): 923 to 2,072 s each on 16 vCPUs (AMD EPYC, Intel Xeon).", "r²SCAN+rVV10 force constants in VASP, 4 runs (99 atoms): 530 to 941 s each on 16 vCPUs (AMD EPYC).", "r²SCAN+rVV10 elastic constants in VASP, 6 runs (99 atoms): 702 to 1,274 s each on 16 vCPUs (AMD EPYC, Intel Xeon).", "HSE06 levels in VASP, 4 runs (99 atoms): 124 to 214 s each on 16 vCPUs (AMD EPYC).", "r²SCAN optical spectrum in VASP, 4 runs (99 atoms): 613 to 824 s each on 16 vCPUs (AMD EPYC).", "r²SCAN response to a field in VASP (again, by damped steps, as the Born charges had missed their sum rule) (99 atoms): 1,522 s on 16 vCPUs (AMD EPYC)."]}